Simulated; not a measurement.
{"material": "monolayer InSe on Re(0001)", "family": "contacts to monolayer semiconductors", "design": {"channel": "InSe", "contact": "Re", "face": null}, "system": "monolayer InSe on Re(0001)", "channel": "InSe", "contact": "Re", "contact_structure": "hcp", "contact_face": "(0001)", "method": "One unstrained sheet on a slab of the contact, relaxed in r²SCAN+rVV10 by our DFT code, with 0.1 eV of Gaussian smearing, from a structure that the learned potential PET-MAD had chosen and relaxed. The Fermi level and the electrostatic potential are from r²SCAN+rVV10 single points in our DFT code. The work of separation is from r²SCAN+rVV10 single points on the whole and its two parts, in our DFT code. The free sheet's HSE06 band edges, from our DFT code, with corrections for spin–orbit coupling and the k-mesh from r²SCAN+rVV10 in VASP 6.6.1 (our patched build), are placed by the electrostatic potential at the sheet's innermost atoms. The values are the cells' weighted mean. The sheet can shift the work function even of this contact's underside, so that is taken from a single point on each bare slab, with the contact's atoms left in place, in r²SCAN+rVV10 in our DFT code. The change in the vacuum level is counted from that bare underside too, so it includes any change that the sheet makes by moving the contact's top atoms.", "check_against_measurements": {"summary": "Against published spectra of 18 monolayers on clean conductors (such as those of Bruix et al.), hole barriers were 0.20 eV off (root mean square, and 0.64 at worst), and the change from one channel to another 0.13 eV off, while three monolayer transistors' electron barriers (Xing et al. and Liu et al.) were 0.16 to 0.63 eV under the calculated ones. The change from one contact to another is much less sure: in those spectra it was 0.23 eV off, no better than predicting no change (0.20), and in devices, mostly of thicker flakes that were calculated as one sheet, it was 0.34 eV off against 0.42, a gain that rests on one laboratory's series, with only 5 of 14 large calculated changes measured at half their size or more. One more measured contact gave no result, as its relaxation didn't settle. A later comparison, with one spectrum each of MoSSe, WSSe, PtTe₂, phosphorene, arsenene and PbI₂ (such as that of Sakano et al.), was worse: their hole barriers were 0.38 eV off (0.73 for phosphorene), and a change of channel 0.41 eV, against 0.73 for predicting none. Beyond those, only the dichalcogenides of Mo and W, PtSe₂, InSe and GaSe were compared. The other properties, the metallic compounds and most of the other contacts weren't.", "properties": {"electron barrier": {"bar": "missed, with an error of 0.23 eV in a change of contact in spectra, against 0.20 for predicting no change, though it met the bar in devices and, over all the spectra, for a change of channel", "least_change_taken_as_resolved": "0.45 eV"}, "hole barrier": {"bar": "missed, with an error of 0.23 eV in a change of contact in spectra, against 0.20 for predicting no change, though it met the bar in devices and, over all the spectra, for a change of channel", "least_change_taken_as_resolved": "0.45 eV"}}, "failed": {"a barrier's change between two contacts, against spectra": "an error in a change of 0.23 eV, against a bar of 0.40 and 0.20 for predicting no change, though it beat that against devices"}}, "limits": "This is an ideal, clean and static contact to an undoped sheet, unlike a metal that is evaporated straight onto one. The free sheet's edges are moved rigidly, which leaves out the contact's screening of the gap and the mixing of their states. Barriers read from transistors can be far lower. Only pure Fe, Co and Ni have spin, and no charge density wave is looked for, though a contact's free top layer can relax into one. A thin slab's work function and the change in its vacuum level swing with its thickness, and the sheet can settle differently on each slab. Here the two slabs' changes are 0.01 eV apart (0.2% of the work function).", "caution": "Some of these results are doubtful; see the notes after them.", "definitions": "The electron barrier is the sheet's conduction edge less the Fermi level, and the hole barrier the Fermi level less its valence edge. The spacing is between the two facing planes of atoms. The work of separation parts the two without letting either relax.", "free_sheet": {"structure": "GaSe type", "lattice_A": [4.007, 4.007], "ionisation_energy_eV": 6.473, "electron_affinity_eV": 4.061}, "values": {"electron_barrier_eV": 0.738, "hole_barrier_eV": 1.674, "work_function_of_slab_underside_eV": 5.138, "vacuum_level_change_on_adding_sheet_eV": -0.271, "rigid_work_of_separation_J_per_m2": 2.05, "spacing_between_outer_planes_A": 2.317}, "cells": [{"contact_thickness": "4 planes", "contact_strains": [0.0023, 0.0023], "area_A2": 125.15, "weight": 0.5, "values": {"electron_barrier_eV": 0.762, "hole_barrier_eV": 1.65, "work_function_of_slab_underside_eV": 5.156, "vacuum_level_change_on_adding_sheet_eV": -0.265, "rigid_work_of_separation_J_per_m2": 2.037, "spacing_between_outer_planes_A": 2.319}, "largest_force_eV_per_A": 0.026, "structure_from_learned_potential": {"cell_A": [[12.021, 0.0, 0.0], [-6.011, 10.411, 0.0], [0.0, 0.0, 28.547]], "symbols": ["In", "In", "Se", "Se", "In", "In", "Se", "Se", "In", "In", "Se", "Se", "In", "In", "Se", "Se", "In", "In", "Se", "Se", "In", "In", "Se", "Se", "In", "In", "Se", "Se", "In", "In", "Se", "Se", "In", "In", "Se", "Se", "Re", "Re", "Re", "Re", "Re", "Re", "Re", "Re", "Re", "Re", "Re", "Re", "Re", "Re", "Re", "Re", "Re", "Re", "Re", "Re", "Re", "Re", "Re", "Re", "Re", "Re", "Re", "Re", "Re", "Re", "Re", "Re", "Re", "Re", "Re", "Re", "Re", "Re", "Re", "Re", "Re", "Re", "Re", "Re", "Re", "Re", "Re", "Re", "Re", "Re", "Re", "Re", "Re", "Re", "Re", "Re", "Re", "Re", "Re", "Re", "Re", "Re", "Re", "Re", "Re", "Re", "Re", "Re", "Re", "Re", "Re", "Re", "Re", "Re", "Re", "Re"], "positions_A": [[6.194, 2.635, 20.087], [6.513, 2.388, 17.308], [6.058, 4.983, 21.316], [6.255, 4.906, 16.134], [4.085, 6.118, 19.959], [4.167, 6.247, 17.152], [3.968, 8.403, 21.257], [3.766, 8.702, 16.137], [2.038, 9.617, 19.795], [1.505, 10.01, 16.968], [2.011, 11.748, 21.464], [2.7, 12.622, 15.568], [10.018, 2.514, 20.226], [10.694, 2.883, 17.476], [10.078, 4.921, 21.446], [9.836, 5.427, 15.553], [8.144, 6.109, 20.154], [8.06, 6.376, 17.374], [8.23, 8.561, 21.07], [7.279, 8.419, 15.764], [6.023, 9.634, 20.17], [5.701, 9.973, 17.405], [6.101, 11.88, 21.547], [6.447, 11.926, 15.592], [14.044, 2.571, 20.154], [14.321, 2.413, 17.368], [14.13, 4.955, 21.282], [14.242, 4.743, 16.087], [12.027, 6.052, 20.045], [12.016, 5.499, 17.309], [11.915, 8.49, 20.936], [12.485, 7.788, 15.683], [10.061, 9.56, 19.304], [10.06, 9.473, 16.154], [10.143, 11.687, 21.002], [10.406, 12.412, 15.664], [-3.488, 9.298, 13.612], [-3.141, 6.565, 13.487], [-0.947, 8.22, 13.568], [1.252, 9.87, 13.495], [-0.639, 5.457, 13.491], [1.584, 7.11, 13.535], [3.806, 8.769, 13.6], [-0.285, 2.742, 13.501], [1.913, 4.421, 13.575], [4.108, 6.032, 13.464], [6.329, 7.685, 13.542], [0.002, 0.022, 13.501], [2.202, 1.626, 13.522], [4.448, 3.294, 13.515], [6.605, 4.941, 13.577], [4.772, 0.544, 13.6], [6.975, 2.182, 13.503], [9.2, 3.861, 13.668], [9.492, 1.05, 13.504], [-1.898, 9.498, 11.411], [-1.582, 6.758, 11.411], [0.633, 8.402, 11.411], [2.847, 10.046, 11.411], [0.949, 5.662, 11.411], [3.164, 7.306, 11.411], [5.378, 8.95, 11.411], [1.265, 2.922, 11.411], [3.48, 4.566, 11.411], [5.694, 6.21, 11.411], [-4.113, 7.854, 11.411], [1.582, 0.183, 11.411], [3.796, 1.826, 11.411], [6.011, 3.47, 11.411], [8.225, 5.114, 11.411], [6.327, 0.731, 11.411], [8.542, 2.374, 11.411], [-1.265, 4.018, 11.411], [11.072, 1.278, 11.411], [-3.48, 9.315, 9.111], [-3.164, 6.575, 9.111], [-0.949, 8.219, 9.111], [1.265, 9.863, 9.111], [-0.633, 5.479, 9.111], [1.582, 7.123, 9.111], [3.796, 8.767, 9.111], [-0.316, 2.74, 9.111], [1.898, 4.384, 9.111], [4.113, 6.027, 9.111], [6.327, 7.671, 9.111], [0.0, 0.0, 9.111], [2.214, 1.644, 9.111], [4.429, 3.288, 9.111], [6.643, 4.931, 9.111], [4.745, 0.548, 9.111], [6.96, 2.192, 9.111], [9.174, 3.836, 9.111], [9.491, 1.096, 9.111], [-1.898, 9.498, 7.0], [-1.582, 6.758, 7.0], [0.633, 8.402, 7.0], [2.847, 10.046, 7.0], [0.949, 5.662, 7.0], [3.164, 7.306, 7.0], [5.378, 8.95, 7.0], [1.265, 2.922, 7.0], [3.48, 4.566, 7.0], [5.694, 6.21, 7.0], [-4.113, 7.854, 7.0], [1.582, 0.183, 7.0], [3.796, 1.826, 7.0], [6.011, 3.47, 7.0], [8.225, 5.114, 7.0], [6.327, 0.731, 7.0], [8.542, 2.374, 7.0], [-1.265, 4.018, 7.0], [11.072, 1.278, 7.0]]}, "structure_after_dft": {"cell_A": [[12.021, 0.0, 0.0], [-6.011, 10.411, 0.0], [0.0, 0.0, 28.547]], "symbols": ["In", "In", "Se", "Se", "In", "In", "Se", "Se", "In", "In", "Se", "Se", "In", "In", "Se", "Se", "In", "In", "Se", "Se", "In", "In", "Se", "Se", "In", "In", "Se", "Se", "In", "In", "Se", "Se", "In", "In", "Se", "Se", "Re", "Re", "Re", "Re", "Re", "Re", "Re", "Re", "Re", "Re", "Re", "Re", "Re", "Re", "Re", "Re", "Re", "Re", "Re", "Re", "Re", "Re", "Re", "Re", "Re", "Re", "Re", "Re", "Re", "Re", "Re", "Re", "Re", "Re", "Re", "Re", "Re", "Re", "Re", "Re", "Re", "Re", "Re", "Re", "Re", "Re", "Re", "Re", "Re", "Re", "Re", "Re", "Re", "Re", "Re", "Re", "Re", "Re", "Re", "Re", "Re", "Re", "Re", "Re", "Re", "Re", "Re", "Re", "Re", "Re", "Re", "Re", "Re", "Re", "Re", "Re"], "positions_A": [[6.236, 2.636, 20.101], [6.567, 2.355, 17.343], [6.09, 4.961, 21.364], [6.123, 4.901, 16.116], [4.112, 6.122, 20.06], [4.123, 6.266, 17.264], [4.081, 8.381, 21.396], [3.787, 8.674, 16.135], [2.128, 9.517, 19.918], [1.609, 9.981, 17.144], [2.021, 11.719, 21.504], [2.691, 12.64, 15.603], [9.999, 2.417, 20.185], [10.662, 2.91, 17.487], [10.1, 4.862, 21.338], [9.789, 5.455, 15.577], [8.137, 6.076, 20.136], [7.962, 6.281, 17.369], [8.307, 8.556, 20.952], [7.335, 8.408, 15.822], [6.057, 9.603, 20.166], [5.727, 9.913, 17.406], [6.135, 11.877, 21.479], [6.38, 11.935, 15.689], [14.088, 2.569, 20.104], [14.322, 2.473, 17.325], [14.108, 4.934, 21.261], [14.227, 4.815, 16.079], [12.052, 6.084, 20.007], [11.97, 5.473, 17.305], [11.895, 8.496, 20.94], [12.49, 7.874, 15.745], [10.137, 9.545, 19.162], [10.069, 9.454, 16.053], [10.172, 11.646, 20.914], [10.447, 12.352, 15.746], [-3.499, 9.299, 13.559], [-3.13, 6.569, 13.463], [-0.937, 8.215, 13.539], [1.264, 9.885, 13.497], [-0.618, 5.463, 13.47], [1.572, 7.141, 13.514], [3.803, 8.763, 13.551], [-0.304, 2.727, 13.5], [1.909, 4.412, 13.537], [4.114, 6.033, 13.467], [6.354, 7.682, 13.514], [-0.007, 0.015, 13.479], [2.195, 1.635, 13.496], [4.424, 3.262, 13.504], [6.602, 4.943, 13.539], [4.748, 0.56, 13.546], [6.963, 2.197, 13.477], [9.201, 3.876, 13.65], [9.481, 1.078, 13.487], [-1.898, 9.498, 11.424], [-1.582, 6.758, 11.424], [0.633, 8.402, 11.424], [2.847, 10.046, 11.424], [0.949, 5.662, 11.424], [3.164, 7.306, 11.424], [5.378, 8.95, 11.424], [1.265, 2.922, 11.424], [3.48, 4.566, 11.424], [5.694, 6.21, 11.424], [-4.113, 7.854, 11.424], [1.582, 0.183, 11.424], [3.796, 1.826, 11.424], [6.011, 3.47, 11.424], [8.225, 5.114, 11.424], [6.327, 0.731, 11.424], [8.542, 2.374, 11.424], [-1.265, 4.018, 11.424], [11.072, 1.278, 11.424], [-3.48, 9.315, 9.093], [-3.164, 6.575, 9.093], [-0.949, 8.219, 9.093], [1.265, 9.863, 9.093], [-0.633, 5.479, 9.093], [1.582, 7.123, 9.093], [3.796, 8.767, 9.093], [-0.316, 2.74, 9.093], [1.898, 4.384, 9.093], [4.113, 6.027, 9.093], [6.327, 7.671, 9.093], [0.0, 0.0, 9.093], [2.214, 1.644, 9.093], [4.429, 3.288, 9.093], [6.643, 4.931, 9.093], [4.745, 0.548, 9.093], [6.96, 2.192, 9.093], [9.174, 3.836, 9.093], [9.491, 1.096, 9.093], [-1.898, 9.498, 7.018], [-1.582, 6.758, 7.018], [0.633, 8.402, 7.018], [2.847, 10.046, 7.018], [0.949, 5.662, 7.018], [3.164, 7.306, 7.018], [5.378, 8.95, 7.018], [1.265, 2.922, 7.018], [3.48, 4.566, 7.018], [5.694, 6.21, 7.018], [-4.113, 7.854, 7.018], [1.582, 0.183, 7.018], [3.796, 1.826, 7.018], [6.011, 3.47, 7.018], [8.225, 5.114, 7.018], [6.327, 0.731, 7.018], [8.542, 2.374, 7.018], [-1.265, 4.018, 7.018], [11.072, 1.278, 7.018]]}}, {"contact_thickness": "5 planes", "contact_strains": [0.0023, 0.0023], "area_A2": 125.15, "weight": 0.5, "values": {"electron_barrier_eV": 0.713, "hole_barrier_eV": 1.699, "work_function_of_slab_underside_eV": 5.121, "vacuum_level_change_on_adding_sheet_eV": -0.277, "rigid_work_of_separation_J_per_m2": 2.062, "spacing_between_outer_planes_A": 2.314}, "largest_force_eV_per_A": 0.037, "structure_from_learned_potential": {"cell_A": [[12.021, 0.0, 0.0], [-6.011, 10.411, 0.0], [0.0, 0.0, 30.787]], "symbols": ["In", "In", "Se", "Se", "In", "In", "Se", "Se", "In", "In", "Se", "Se", "In", "In", "Se", "Se", "In", "In", "Se", "Se", "In", "In", "Se", "Se", "In", "In", "Se", "Se", "In", "In", "Se", "Se", "In", "In", "Se", "Se", "Re", "Re", "Re", "Re", "Re", "Re", "Re", "Re", "Re", "Re", "Re", "Re", "Re", "Re", "Re", "Re", "Re", "Re", "Re", "Re", "Re", "Re", "Re", "Re", "Re", "Re", "Re", "Re", "Re", "Re", "Re", "Re", "Re", "Re", "Re", "Re", "Re", "Re", "Re", "Re", "Re", "Re", "Re", "Re", "Re", "Re", "Re", "Re", "Re", "Re", "Re", "Re", "Re", "Re", "Re", "Re", "Re", "Re", "Re", "Re", "Re", "Re", "Re", "Re", "Re", "Re", "Re", "Re", "Re", "Re", "Re", "Re", "Re", "Re", "Re", "Re", "Re", "Re", "Re", "Re", "Re", "Re", "Re", "Re", "Re", "Re", "Re", "Re", "Re", "Re", "Re", "Re", "Re", "Re", "Re"], "positions_A": [[6.198, 2.627, 22.327], [6.5, 2.371, 19.546], [6.058, 4.974, 23.559], [6.25, 4.893, 18.372], [4.088, 6.111, 22.197], [4.166, 6.243, 19.388], [3.978, 8.395, 23.5], [3.762, 8.705, 18.383], [2.038, 9.602, 22.048], [1.499, 10.004, 19.226], [2.017, 11.742, 23.704], [2.693, 12.62, 17.806], [10.022, 2.504, 22.461], [10.686, 2.898, 19.711], [10.08, 4.91, 23.684], [9.834, 5.429, 17.793], [8.143, 6.099, 22.396], [8.052, 6.359, 19.617], [8.231, 8.554, 23.304], [7.282, 8.407, 18.007], [6.026, 9.634, 22.409], [5.71, 9.96, 19.644], [6.106, 11.878, 23.788], [6.433, 11.926, 17.841], [14.052, 2.563, 22.394], [14.313, 2.414, 19.609], [14.136, 4.946, 23.525], [14.236, 4.741, 18.329], [12.033, 6.046, 22.29], [12.014, 5.511, 19.552], [11.915, 8.48, 23.192], [12.485, 7.788, 17.927], [10.071, 9.55, 21.547], [10.062, 9.468, 18.4], [10.147, 11.678, 23.245], [10.388, 12.407, 17.901], [-3.488, 9.297, 15.855], [-3.142, 6.566, 15.725], [-0.947, 8.22, 15.81], [1.252, 9.87, 15.733], [-0.639, 5.458, 15.729], [1.585, 7.111, 15.776], [3.805, 8.769, 15.842], [-0.286, 2.742, 15.739], [1.912, 4.421, 15.813], [4.108, 6.032, 15.704], [6.327, 7.684, 15.782], [0.002, 0.021, 15.74], [2.201, 1.625, 15.762], [4.446, 3.294, 15.754], [6.604, 4.939, 15.815], [4.772, 0.541, 15.839], [6.974, 2.182, 15.742], [9.2, 3.861, 15.909], [9.492, 1.047, 15.743], [-1.898, 9.498, 13.644], [-1.582, 6.758, 13.644], [0.633, 8.402, 13.644], [2.847, 10.046, 13.644], [0.949, 5.662, 13.644], [3.164, 7.306, 13.644], [5.378, 8.95, 13.644], [1.265, 2.922, 13.644], [3.48, 4.566, 13.644], [5.694, 6.21, 13.644], [-4.113, 7.854, 13.644], [1.582, 0.183, 13.644], [3.796, 1.826, 13.644], [6.011, 3.47, 13.644], [8.225, 5.114, 13.644], [6.327, 0.731, 13.644], [8.542, 2.374, 13.644], [-1.265, 4.018, 13.644], [11.072, 1.278, 13.644], [-3.48, 9.315, 11.386], [-3.164, 6.575, 11.386], [-0.949, 8.219, 11.386], [1.265, 9.863, 11.386], [-0.633, 5.479, 11.386], [1.582, 7.123, 11.386], [3.796, 8.767, 11.386], [-0.316, 2.74, 11.386], [1.898, 4.384, 11.386], [4.113, 6.027, 11.386], [6.327, 7.671, 11.386], [0.0, 0.0, 11.386], [2.214, 1.644, 11.386], [4.429, 3.288, 11.386], [6.643, 4.931, 11.386], [4.745, 0.548, 11.386], [6.96, 2.192, 11.386], [9.174, 3.836, 11.386], [9.491, 1.096, 11.386], [-1.898, 9.498, 9.118], [-1.582, 6.758, 9.118], [0.633, 8.402, 9.118], [2.847, 10.046, 9.118], [0.949, 5.662, 9.118], [3.164, 7.306, 9.118], [5.378, 8.95, 9.118], [1.265, 2.922, 9.118], [3.48, 4.566, 9.118], [5.694, 6.21, 9.118], [-4.113, 7.854, 9.118], [1.582, 0.183, 9.118], [3.796, 1.826, 9.118], [6.011, 3.47, 9.118], [8.225, 5.114, 9.118], [6.327, 0.731, 9.118], [8.542, 2.374, 9.118], [-1.265, 4.018, 9.118], [11.072, 1.278, 9.118], [-3.48, 9.315, 7.0], [-3.164, 6.575, 7.0], [-0.949, 8.219, 7.0], [1.265, 9.863, 7.0], [-0.633, 5.479, 7.0], [1.582, 7.123, 7.0], [3.796, 8.767, 7.0], [-0.316, 2.74, 7.0], [1.898, 4.384, 7.0], [4.113, 6.027, 7.0], [6.327, 7.671, 7.0], [0.0, 0.0, 7.0], [2.214, 1.644, 7.0], [4.429, 3.288, 7.0], [6.643, 4.931, 7.0], [4.745, 0.548, 7.0], [6.96, 2.192, 7.0], [9.174, 3.836, 7.0], [9.491, 1.096, 7.0]]}, "structure_after_dft": {"cell_A": [[12.021, 0.0, 0.0], [-6.011, 10.411, 0.0], [0.0, 0.0, 30.787]], "symbols": ["In", "In", "Se", "Se", "In", "In", "Se", "Se", "In", "In", "Se", "Se", "In", "In", "Se", "Se", "In", "In", "Se", "Se", "In", "In", "Se", "Se", "In", "In", "Se", "Se", "In", "In", "Se", "Se", "In", "In", "Se", "Se", "Re", "Re", "Re", "Re", "Re", "Re", "Re", "Re", "Re", "Re", "Re", "Re", "Re", "Re", "Re", "Re", "Re", "Re", "Re", "Re", "Re", "Re", "Re", "Re", "Re", "Re", "Re", "Re", "Re", "Re", "Re", "Re", "Re", "Re", "Re", "Re", "Re", "Re", "Re", "Re", "Re", "Re", "Re", "Re", "Re", "Re", "Re", "Re", "Re", "Re", "Re", "Re", "Re", "Re", "Re", "Re", "Re", "Re", "Re", "Re", "Re", "Re", "Re", "Re", "Re", "Re", "Re", "Re", "Re", "Re", "Re", "Re", "Re", "Re", "Re", "Re", "Re", "Re", "Re", "Re", "Re", "Re", "Re", "Re", "Re", "Re", "Re", "Re", "Re", "Re", "Re", "Re", "Re", "Re", "Re"], "positions_A": [[6.273, 2.619, 22.324], [6.614, 2.326, 19.566], [6.116, 4.941, 23.588], [6.17, 4.901, 18.371], [4.133, 6.106, 22.293], [4.147, 6.248, 19.497], [4.088, 8.366, 23.624], [3.794, 8.661, 18.376], [2.144, 9.505, 22.125], [1.584, 9.935, 19.343], [2.042, 11.695, 23.738], [2.747, 12.652, 17.848], [10.036, 2.404, 22.458], [10.691, 2.857, 19.756], [10.135, 4.854, 23.593], [9.782, 5.47, 17.799], [8.175, 6.067, 22.389], [7.99, 6.305, 19.625], [8.335, 8.549, 23.202], [7.337, 8.421, 18.066], [6.079, 9.577, 22.412], [5.714, 9.932, 19.657], [6.169, 11.847, 23.738], [6.408, 11.927, 17.891], [14.105, 2.549, 22.348], [14.348, 2.432, 19.565], [14.136, 4.913, 23.501], [14.254, 4.781, 18.336], [12.085, 6.072, 22.237], [11.974, 5.408, 19.549], [11.92, 8.482, 23.177], [12.482, 7.784, 18.005], [10.162, 9.53, 21.404], [10.099, 9.445, 18.288], [10.204, 11.64, 23.14], [10.484, 12.37, 17.98], [-3.498, 9.296, 15.803], [-3.133, 6.569, 15.7], [-0.921, 8.219, 15.789], [1.26, 9.89, 15.737], [-0.618, 5.462, 15.707], [1.573, 7.142, 15.757], [3.806, 8.762, 15.803], [-0.307, 2.732, 15.74], [1.918, 4.414, 15.791], [4.115, 6.034, 15.702], [6.356, 7.681, 15.766], [-0.009, 0.014, 15.719], [2.194, 1.635, 15.728], [4.425, 3.263, 15.746], [6.601, 4.951, 15.796], [4.746, 0.562, 15.802], [6.97, 2.203, 15.716], [9.203, 3.87, 15.918], [9.479, 1.074, 15.728], [-1.898, 9.498, 13.64], [-1.582, 6.758, 13.64], [0.633, 8.402, 13.64], [2.847, 10.046, 13.64], [0.949, 5.662, 13.64], [3.164, 7.306, 13.64], [5.378, 8.95, 13.64], [1.265, 2.922, 13.64], [3.48, 4.566, 13.64], [5.694, 6.21, 13.64], [-4.113, 7.854, 13.64], [1.582, 0.183, 13.64], [3.796, 1.826, 13.64], [6.011, 3.47, 13.64], [8.225, 5.114, 13.64], [6.327, 0.731, 13.64], [8.542, 2.374, 13.64], [-1.265, 4.018, 13.64], [11.072, 1.278, 13.64], [-3.48, 9.315, 11.381], [-3.164, 6.575, 11.381], [-0.949, 8.219, 11.381], [1.265, 9.863, 11.381], [-0.633, 5.479, 11.381], [1.582, 7.123, 11.381], [3.796, 8.767, 11.381], [-0.316, 2.74, 11.381], [1.898, 4.384, 11.381], [4.113, 6.027, 11.381], [6.327, 7.671, 11.381], [0.0, 0.0, 11.381], [2.214, 1.644, 11.381], [4.429, 3.288, 11.381], [6.643, 4.931, 11.381], [4.745, 0.548, 11.381], [6.96, 2.192, 11.381], [9.174, 3.836, 11.381], [9.491, 1.096, 11.381], [-1.898, 9.498, 9.126], [-1.582, 6.758, 9.126], [0.633, 8.402, 9.126], [2.847, 10.046, 9.126], [0.949, 5.662, 9.126], [3.164, 7.306, 9.126], [5.378, 8.95, 9.126], [1.265, 2.922, 9.126], [3.48, 4.566, 9.126], [5.694, 6.21, 9.126], [-4.113, 7.854, 9.126], [1.582, 0.183, 9.126], [3.796, 1.826, 9.126], [6.011, 3.47, 9.126], [8.225, 5.114, 9.126], [6.327, 0.731, 9.126], [8.542, 2.374, 9.126], [-1.265, 4.018, 9.126], [11.072, 1.278, 9.126], [-3.48, 9.315, 7.018], [-3.164, 6.575, 7.018], [-0.949, 8.219, 7.018], [1.265, 9.863, 7.018], [-0.633, 5.479, 7.018], [1.582, 7.123, 7.018], [3.796, 8.767, 7.018], [-0.316, 2.74, 7.018], [1.898, 4.384, 7.018], [4.113, 6.027, 7.018], [6.327, 7.671, 7.018], [0.0, 0.0, 7.018], [2.214, 1.644, 7.018], [4.429, 3.288, 7.018], [6.643, 4.931, 7.018], [4.745, 0.548, 7.018], [6.96, 2.192, 7.018], [9.174, 3.836, 7.018], [9.491, 1.096, 7.018]]}}], "notes_on_the_results": {"notes": ["in the first cell, the atoms of the sheet's lowest plane lie from 2.06 to 2.62 Å over the contact's top plane, and the barriers are means over places that differ by up to 0.37 eV", "in the second cell, the atoms of the sheet's lowest plane lie from 2.04 to 2.62 Å over the contact's top plane, and the barriers are means over places that differ by up to 0.39 eV", "a bond in the sheet has changed by over 10%, so the barriers only say where the free sheet's edges would lie"]}, "run_times": ["starting structure from the learned potential PET-MAD, 2 runs (112 to 131 atoms): 120 to 149 s each on 16 vCPUs (Intel Xeon).", "r²SCAN+rVV10 relaxation in our DFT code, 2 runs (112 to 131 atoms): 566 to 1,080 s each on 60 vCPUs (AMD EPYC).", "r²SCAN+rVV10 single point in our DFT code, 2 runs (112 to 131 atoms): 175 to 266 s each on 60 vCPUs (AMD EPYC).", "r²SCAN+rVV10 single points on the whole and its two parts in our DFT code, 2 runs (112 to 131 atoms): 208 to 268 s each on 60 vCPUs (AMD EPYC).", "single point in r²SCAN+rVV10, in our DFT code, 2 runs (76 to 95 atoms): 86 to 106 s each on 16 vCPUs (AMD EPYC)."]}